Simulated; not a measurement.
{"material": "amorphous SiO₂/largely crystalline HfO₂ with an oxide layer of 50% Nb and 50% Tm", "family": "dipole layers between amorphous silica and largely crystalline hafnia", "design": {"dopant": "Tm", "codopant": "Nb", "share": 50}, "added_cations_1e14_per_cm2": {"Nb": 3.63, "Tm": 3.63}, "method": "Learned potentials made this structure. NEP89 quenched the two films, and PET-MAD relaxed them, and then, with every mass set to 25 u, melted the middle of the stack at 5000 K, held it at 3200 K for 4.5 ps, cooled it to 1400 K in 9 ps and then to 100 K, and relaxed it. r²SCAN in our DFT code at 500 eV (PAW, Γ point, dipole correction) then relaxed it for up to 12 steps, towards 0.12 eV/Å. Atoms tagged 0 stayed where the potentials put them, and those tagged 2 moved as one body. The undoped stacks' and crystalline oxides' values were calculated beforehand in our DFT code, with the same PAW files. A threshold shift is the vacuum step of a blank, which is the same stack with a layer of HfO₂, less this stack's. The learned potential is poor for open 4f shells, so it melted Lu in place of Tm, and only the DFT relaxation tells the two apart. There Tm is trivalent, with its 4f electrons held in the core, so their levels are left out of the gap.", "check_against_measurements": "This method missed its check: for six elements, differences between mean shifts were 0.32 V off, where 0.25 was allowed and predicting no change gives 0.44. That supports a large change's direction, and not its size. The other quantities are unchecked. No measured shift was compared for Nb. No measured shift was compared for Tm.", "limits": "There is no silicon channel, gate metal or fixed charge, and the layer was put at the interface by hand. The potentials have no explicit long-range electrostatics. PET-MAD's energies favour large dipoles more than r²SCAN's do, so it probably exaggerates differences between layers. The slab's free faces can set its gap. The melt's height is fixed by an assumed volume for each oxide, which the added thickness mostly repeats.", "note": "This is one small glass. Its step scatters from glass to glass by 0.6 to 1.2 V, depending on the layer, so only the mean of many is a prediction. A state's shares are as our DFT code divides it among the atoms, and another division would give other shares.", "caution": "Some of these results are doubtful; see the notes after them.", "zero_of_the_shifts": "The blank only adds HfO₂ to HfO₂, which should shift nothing, yet its vacuum step lies 0.26 ± 0.05 V from that of the stack with no layer, for an unknown cause. So the zero of these shifts is unsure by about that much, and those from the blank were mostly more negative than the measured ones. This layer's mean shift is negative from the blank and positive from the stack with no layer, so the calculation doesn't show which way it moves a threshold.", "threshold_shift_of_all_cells_V": {"mean": -0.153, "standard_error": 0.073, "cells": 128, "mean_from_the_stack_with_no_layer": 0.112}, "r2SCAN": {"vacuum_step_hafnia_less_silica_eV": -1.414, "slab_gap_eV": 2.746, "highest_filled_state_shares": {"O": 0.95, "Si": 0.04, "Hf": 0.0, "Tm": 0.01, "Nb": 0.0}, "lowest_empty_state_shares": {"O": 0.33, "Si": 0.01, "Hf": 0.01, "Tm": 0.0, "Nb": 0.64}, "threshold_shift_V": -0.44, "largest_force_left_eV_per_angstrom": 0.084, "dopants": {"Nb": {"effective_coordination_number": 4.18, "oxygen_bond_angstrom": 1.883, "share_of_its_oxygens_on_Si": 0.27, "share_of_its_oxygens_on_Hf": 0.4}, "Tm": {"effective_coordination_number": 5.17, "oxygen_bond_angstrom": 2.214, "share_of_its_oxygens_on_Si": 0.55, "share_of_its_oxygens_on_Hf": 0.4}}, "Si_O_Si_bridges": 42, "oxygens_on_one_Si": 13, "O_O_bonds": 0}, "structure_from_the_learned_potentials": {"cell_angstrom": [10.5, 10.5, 29.0], "elements": "O O O O O O O O O O Si O O Si O Si O Si Si Si O O Si O Si Si O O O O O O O O O Si Si Si Si O O O O Si Si Si Si O O O O O O Si O Si Si Si O Si Si O O O Si O O O O O O O Hf O O Hf O O O Hf Hf O Hf O Hf Hf Hf Hf O Hf O O Hf O O O Hf Hf Hf O O O O O O O O O O O O Hf Hf O Hf Hf O O O Hf O O Hf O O O O O Hf O O O O O O Hf O O Hf O O O O Hf O Tm Nb Nb O Nb O O O Nb O O O Tm O O O O O O Tm O Tm O", "tags": "000000101001100110010111001110000001011111110011010100101011101010111111111211222211112211212122112222211112221211221211111121212122122122112222111111111111111111111111", "positions_angstrom": [[5.554, 1.892, 6.02], [6.562, 4.452, 5.512], [10.26, 9.547, 7.458], [0.335, 1.472, 8.577], [4.855, 10.169, 7.385], [3.696, 0.195, 5.044], [9.349, 0.399, 12.378], [0.95, 10.071, 5.131], [1.388, 8.082, 16.361], [6.982, 8.707, 7.486], [5.445, 3.518, 6.315], [2.506, 10.123, 13.994], [4.434, 0.876, 11.368], [2.313, 3.588, 5.948], [0.058, 5.784, 7.723], [3.674, 6.826, 9.43], [4.164, 4.65, 13.637], [0.138, 5.9, 6.109], [1.889, 1.726, 8.18], [2.794, 8.882, 12.981], [4.656, 7.613, 8.29], [2.519, 5.912, 8.706], [1.622, 6.107, 13.427], [0.443, 4.237, 9.674], [2.177, 0.62, 5.504], [10.296, 10.442, 8.786], [8.168, 5.282, 12.135], [1.755, 1.267, 11.814], [7.694, 3.741, 9.857], [8.821, 9.131, 5.427], [3.919, 3.954, 5.857], [5.776, 3.847, 7.905], [0.394, 7.495, 5.759], [2.238, 0.575, 7.113], [6.264, 9.827, 5.244], [5.226, 9.952, 11.321], [7.304, 8.705, 5.872], [3.115, 1.778, 11.04], [0.921, 5.645, 9.108], [1.452, 8.959, 11.976], [9.006, 0.466, 9.572], [6.586, 5.787, 9.905], [2.931, 8.125, 10.067], [3.901, 4.772, 11.929], [7.601, 5.665, 5.955], [6.919, 4.729, 8.708], [7.738, 0.43, 12.86], [4.259, 8.991, 12.27], [7.612, 5.646, 7.577], [4.191, 5.906, 10.692], [9.173, 5.46, 5.508], [7.675, 10.209, 14.323], [2.057, 3.175, 7.496], [10.387, 9.056, 5.915], [0.868, 9.658, 9.678], [5.102, 0.3, 5.901], [7.019, 4.794, 11.135], [5.566, 8.991, 8.251], [2.323, 5.308, 12.234], [1.385, 8.355, 10.426], [9.571, 4.719, 12.783], [7.103, 7.134, 5.418], [2.489, 7.464, 13.665], [1.957, 2.213, 5.082], [7.271, 0.4, 15.736], [1.336, 4.87, 5.598], [5.54, 9.458, 9.808], [5.734, 4.25, 11.907], [3.485, 3.29, 11.355], [0.583, 6.983, 10.084], [2.833, 1.605, 9.455], [6.7, 10.066, 11.959], [3.037, 3.9, 15.163], [5.093, 6.637, 16.371], [4.731, 6.992, 20.214], [1.305, 7.218, 22.423], [6.648, 4.467, 15.072], [1.337, 6.659, 20.362], [8.305, 5.853, 23.899], [10.055, 4.553, 23.528], [4.807, 1.969, 22.426], [4.807, 5.85, 23.895], [3.134, 5.686, 19.903], [8.353, 4.507, 19.886], [1.429, 2.726, 18.357], [8.296, 8.302, 17.95], [6.553, 9.802, 23.525], [6.558, 4.557, 23.526], [1.324, 1.777, 20.223], [6.51, 0.387, 19.831], [6.554, 8.329, 22.133], [2.968, 6.621, 18.114], [1.304, 1.967, 22.428], [8.513, 1.555, 15.934], [1.304, 8.658, 23.948], [8.303, 0.6, 23.903], [4.568, 7.904, 17.955], [10.078, 0.287, 19.691], [10.053, 9.804, 23.526], [3.056, 3.079, 22.142], [10.055, 3.079, 22.14], [8.302, 8.659, 23.945], [4.808, 3.41, 23.953], [2.883, 3.855, 19.15], [1.37, 9.835, 19.624], [4.789, 1.693, 20.325], [0.539, 4.577, 18.696], [4.802, 0.6, 23.898], [10.055, 8.329, 22.136], [3.055, 8.33, 22.136], [10.407, 9.738, 14.534], [8.304, 7.217, 22.421], [4.765, 3.109, 18.586], [3.627, 2.22, 14.419], [4.804, 7.218, 22.422], [3.056, 4.553, 23.528], [3.295, 1.543, 18.194], [1.306, 5.849, 23.897], [8.178, 9.709, 19.601], [6.602, 5.8, 19.835], [8.299, 7.022, 20.305], [9.999, 1.88, 18.357], [10.003, 5.875, 19.84], [4.134, 3.768, 16.748], [8.306, 3.41, 23.953], [9.924, 7.002, 18.167], [10.052, 5.801, 21.941], [6.534, 7.297, 18.407], [8.305, 1.967, 22.428], [6.514, 1.876, 18.411], [1.304, 3.407, 23.956], [3.047, 0.552, 21.942], [9.341, 4.186, 14.35], [3.055, 5.802, 21.942], [10.051, 0.551, 21.943], [3.1, 0.303, 19.821], [4.804, 8.658, 23.949], [6.552, 0.552, 21.942], [8.226, 3.002, 18.616], [4.832, 9.7, 19.42], [1.302, 0.599, 23.9], [6.557, 5.802, 21.938], [6.558, 3.08, 22.139], [3.053, 9.805, 23.526], [5.022, 4.505, 20.021], [1.102, 6.138, 17.046], [9.776, 2.97, 15.647], [6.667, 5.7, 16.401], [4.069, 9.284, 16.792], [0.575, 9.678, 16.274], [7.284, 1.959, 12.902], [9.871, 9.711, 17.738], [8.297, 1.695, 20.291], [0.582, 0.476, 13.156], [9.012, 3.996, 16.992], [1.615, 0.643, 16.58], [0.399, 1.88, 14.263], [5.737, 2.952, 13.888], [0.038, 6.023, 13.007], [6.569, 4.52, 18.035], [1.673, 5.476, 14.955], [1.145, 3.365, 16.347], [8.033, 6.955, 16.313], [5.856, 1.186, 15.534], [3.693, 0.55, 15.801], [9.965, 3.393, 12.019], [9.622, 2.614, 10.15], [7.291, 9.787, 16.917]]}, "structure_after_r2SCAN": {"cell_angstrom": [10.5, 10.5, 29.0], "elements": "O O O O O O O O O O Si O O Si O Si O Si Si Si O O Si O Si Si O O O O O O O O O Si Si Si Si O O O O Si Si Si Si O O O O O O Si O Si Si Si O Si Si O O O Si O O O O O O O Hf O O Hf O O O Hf Hf O Hf O Hf Hf Hf Hf O Hf O O Hf O O O Hf Hf Hf O O O O O O O O O O O O Hf Hf O Hf Hf O O O Hf O O Hf O O O O O Hf O O O O O O Hf O O Hf O O O O Hf O Tm Nb Nb O Nb O O O Nb O O O Tm O O O O O O Tm O Tm O", "tags": "000000101001100110010111001110000001011111110011010100101011101010111111111211222211112211212122112222211112221211221211111121212122122122112222111111111111111111111111", "positions_angstrom": [[5.554, 1.892, 6.02], [6.562, 4.452, 5.512], [10.26, 9.547, 7.458], [0.335, 1.472, 8.577], [4.855, 10.169, 7.385], [3.696, 0.195, 5.044], [9.48, 0.326, 12.247], [0.95, 10.071, 5.131], [1.553, 7.906, 16.195], [6.982, 8.707, 7.486], [5.445, 3.518, 6.315], [2.599, 10.002, 14.018], [4.57, 0.867, 11.329], [2.313, 3.588, 5.948], [0.058, 5.784, 7.723], [3.686, 6.816, 9.413], [4.25, 4.587, 13.536], [0.138, 5.9, 6.109], [1.889, 1.726, 8.18], [2.896, 8.818, 12.944], [4.656, 7.613, 8.29], [2.522, 5.898, 8.71], [1.735, 6.025, 13.297], [0.435, 4.232, 9.656], [2.177, 0.62, 5.504], [10.296, 10.442, 8.786], [8.279, 5.271, 12.085], [1.912, 1.221, 11.822], [7.728, 3.739, 9.824], [8.821, 9.131, 5.427], [3.919, 3.954, 5.857], [5.776, 3.847, 7.905], [0.394, 7.495, 5.759], [2.238, 0.575, 7.113], [6.264, 9.827, 5.244], [5.33, 9.926, 11.306], [7.304, 8.705, 5.872], [3.233, 1.737, 10.993], [0.923, 5.64, 9.101], [1.522, 8.954, 11.972], [8.986, 0.459, 9.537], [6.659, 5.81, 9.902], [2.94, 8.11, 10.059], [3.995, 4.73, 11.839], [7.601, 5.665, 5.955], [6.919, 4.729, 8.708], [7.883, 0.382, 12.769], [4.346, 8.975, 12.228], [7.612, 5.646, 7.577], [4.266, 5.902, 10.645], [9.173, 5.46, 5.508], [7.897, 10.218, 14.254], [2.057, 3.175, 7.496], [10.387, 9.056, 5.915], [0.858, 9.67, 9.707], [5.102, 0.3, 5.901], [7.113, 4.801, 11.102], [5.566, 8.991, 8.251], [2.389, 5.198, 12.102], [1.396, 8.351, 10.413], [9.687, 4.715, 12.722], [7.103, 7.134, 5.418], [2.647, 7.35, 13.518], [1.957, 2.213, 5.082], [7.431, 0.364, 15.667], [1.336, 4.87, 5.598], [5.613, 9.444, 9.796], [5.835, 4.222, 11.844], [3.628, 3.25, 11.236], [0.589, 6.986, 10.073], [2.857, 1.55, 9.433], [6.802, 9.993, 11.953], [3.147, 3.763, 15.022], [5.274, 6.531, 16.156], [4.918, 6.804, 20.006], [1.513, 7.016, 22.221], [6.83, 4.384, 14.888], [1.538, 6.504, 20.167], [8.513, 5.651, 23.697], [10.264, 4.351, 23.326], [5.016, 1.767, 22.224], [5.016, 5.648, 23.694], [3.32, 5.493, 19.699], [8.549, 4.325, 19.691], [1.652, 2.534, 18.166], [8.49, 8.149, 17.762], [6.762, 9.6, 23.323], [6.766, 4.355, 23.324], [1.551, 1.59, 20.027], [6.726, 0.208, 19.625], [6.762, 8.128, 21.932], [3.158, 6.425, 17.914], [1.512, 1.766, 22.226], [8.589, 1.577, 15.942], [1.512, 8.456, 23.746], [8.511, 0.398, 23.701], [4.734, 7.726, 17.762], [10.295, 0.111, 19.495], [10.261, 9.602, 23.324], [3.264, 2.877, 21.94], [10.264, 2.878, 21.938], [8.51, 8.457, 23.744], [5.017, 3.208, 23.751], [3.112, 3.644, 18.971], [1.588, 9.67, 19.392], [4.999, 1.506, 20.13], [0.792, 4.401, 18.582], [5.01, 0.398, 23.696], [10.264, 8.127, 21.934], [3.263, 8.129, 21.934], [10.54, 9.628, 14.421], [8.513, 7.016, 22.219], [4.992, 2.948, 18.386], [3.745, 2.098, 14.262], [5.012, 7.016, 22.22], [3.264, 4.351, 23.326], [3.557, 1.355, 17.983], [1.514, 5.647, 23.695], [8.407, 9.535, 19.429], [6.805, 5.621, 19.627], [8.488, 6.843, 20.114], [10.212, 1.729, 18.196], [10.201, 5.696, 19.651], [4.321, 3.602, 16.552], [8.514, 3.208, 23.751], [10.091, 6.832, 17.992], [10.261, 5.599, 21.739], [6.73, 7.125, 18.199], [8.514, 1.765, 22.226], [6.719, 1.717, 18.232], [1.513, 3.205, 23.754], [3.256, 0.35, 21.74], [9.499, 4.211, 14.298], [3.263, 5.6, 21.74], [10.259, 0.349, 21.741], [3.33, 0.118, 19.621], [5.013, 8.456, 23.747], [6.76, 0.35, 21.74], [8.439, 2.823, 18.414], [5.055, 9.518, 19.243], [1.51, 0.397, 23.698], [6.765, 5.6, 21.736], [6.766, 2.878, 21.937], [3.262, 9.603, 23.324], [5.235, 4.334, 19.824], [1.244, 5.947, 16.873], [9.925, 2.927, 15.524], [6.858, 5.608, 16.222], [4.15, 9.147, 16.676], [0.823, 9.543, 16.112], [7.438, 1.918, 12.756], [10.07, 9.55, 17.523], [8.499, 1.52, 20.094], [0.686, 0.384, 13.066], [9.289, 3.977, 16.912], [1.756, 0.585, 16.499], [0.471, 1.788, 14.204], [5.841, 2.867, 13.747], [0.148, 6.028, 12.898], [6.773, 4.372, 17.819], [1.79, 5.355, 14.792], [1.328, 3.3, 16.206], [8.214, 6.872, 16.09], [6.006, 1.113, 15.415], [3.875, 0.494, 15.764], [10.078, 3.368, 12.0], [9.629, 2.588, 10.147], [7.443, 9.714, 16.82]]}, "notes_on_the_results": {"known_limit": "Where our DFT code holds a lanthanide's 4f shell in the core, it uses pslibrary's PAW files with an added f projector. That projector was set by agreement with VASP, so a repeat in VASP isn't wholly independent. "}, "run_times": ["melt and quench of 2 cells with the learned potential PET-MAD, 64 runs (168 atoms): 2,195 to 6,364 s each on 4 vCPUs (AMD EPYC, Intel Xeon).", "r²SCAN relaxation in our DFT code, 128 runs (168 atoms): 156 to 834 s each on 16 vCPUs (AMD EPYC, Intel Xeon).", "HSE06 single point in our DFT code, 4 runs (168 atoms): 662 to 961 s each on 16 vCPUs (AMD EPYC)."]}